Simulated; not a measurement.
{"formula": "Li4Co3Mn(PO4)4", "space_group": "Pm", "property": "Bader charges", "method": {"name": "r²SCAN+U (U = 2.3 eV on Co and 1.7 eV on Mn), with Bader's analysis of the density", "program": "our DFT code", "known_error": "In our tests on over 100 crystals, our DFT code's and VASP's mean charges of an element differed by 0.01 e in the median, and by about 0.3 e at most, in perchlorates, where our DFT code's match a calculation with all the electrons."}, "notes": ["Sites are numbered by element in the order of the structure's list, and are given only where an element's atoms differ by 0.05 e or more.", "A Bader charge is not an oxidation state: in a salt it's usually smaller, and in an alloy it also counts how the atoms share the space.", "Our own script averages the atoms' charges, and gives any maximum of the density on a bond between two like atoms of a non-metal or metalloid to those atoms.", "The remaining notes are on the crystal's structure and ground state.", "In our tests on oxides, the gap in r²SCAN with a U missed measured ones by 0.5 eV on average, and was about as often too wide as too narrow.", "r²SCAN+U can choose the wrong magnetic order, or give one to a crystal that really has none."], "values": {"mean_charges_e": {"Li": 0.91, "Co": 1.48, "Mn": 1.6, "P": 3.86, "O": -1.57}, "charges_of_unlike_sites_e": {"O1": -1.58, "O2": -1.58, "O3": -1.58, "O4": -1.58, "O5": -1.58, "O6": -1.6, "O7": -1.58, "O8": -1.6, "O9": -1.56, "O10": -1.54, "O11": -1.56, "O12": -1.54}, "mean_basin_volumes_Å3": {"Li": 3.1, "Co": 9.7, "Mn": 10.1, "P": 2.8, "O": 14.1}}, "structure": {"cell": {"a": 4.711, "b": 5.968, "c": 10.25, "beta": 89.92}, "sites": [["Li", "2c", 0, 0.2502, 0], ["Li", "2c", 0.4962, 0.2499, 0.493], ["Co", "1a", 0.0186, 0, 0.7147], ["Co", "1a", 0.477, 0, 0.2169], ["Co", "1b", 0.9749, 0.5, 0.2789], ["Mn", "1b", 0.5208, 0.5, 0.7772], ["P", "1a", 0.589, 0, 0.9043], ["P", "1a", 0.9131, 0, 0.402], ["P", "1b", 0.0809, 0.5, 0.587], ["P", "1b", 0.4134, 0.5, 0.0955], ["O", "1a", 0.2361, 0, 0.3986], ["O", "1a", 0.2662, 0, 0.898], ["O", "1a", 0.7062, 0, 0.0448], ["O", "1a", 0.7896, 0, 0.5416], ["O", "1b", 0.2088, 0.5, 0.4483], ["O", "1b", 0.2897, 0.5, 0.9564], ["O", "1b", 0.7365, 0.5, 0.098], ["O", "1b", 0.758, 0.5, 0.5879], ["O", "2c", 0.2132, 0.2943, 0.6584], ["O", "2c", 0.2768, 0.2948, 0.166], ["O", "2c", 0.7294, 0.2034, 0.8344], ["O", "2c", 0.776, 0.2046, 0.3311]], "relaxed_in": "r²SCAN+U (U = 2.3 eV on Co and 1.7 eV on Mn)", "starting_structure": "a calculated one from the Materials Project"}, "ground_state": {"method": "r²SCAN+U", "program": "our DFT code", "energy_above_hull_meV_per_atom": 2, "magnetic_order": "ferrimagnetic"}, "run_times": {"this_property": ["Our DFT code, r²SCAN+U single point with Bader charges (28 atoms, 140 k-points, spin-polarised): 1.9 min on 16 vCPUs (Intel Xeon)."]}}